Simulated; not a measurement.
{"formula": "Zr2ON2", "space_group": "P1", "property": "spin–orbit splittings at the band edges", "method": {"name": "r²SCAN with spin–orbit coupling", "program": "dft", "known_error": "In our tests on 11 semiconductors with no atom heavier than tellurium, r²SCAN's split-off energies were typically 5% under the measured ones (in Carrier and Wei, arXiv:cond-mat/0403409), while its gaps are usually too narrow, and its spin splittings have had only one test against measurement (Sakano et al., arXiv:1205.3005)."}, "notes": ["The bands, and so the gap, were made self-consistent with spin–orbit coupling, with no atom moved.", "Coordinates of k are in the reciprocal axes of the conventional cell.", "The remaining notes are on the crystal's structure and ground state.", "The gap in r²SCAN is typically 20 to 30% too narrow, by our tests."], "structure": {"cell": {"a": 8.784, "b": 8.788, "c": 8.79, "alpha": 109.63, "beta": 109.41, "gamma": 109.35}, "sites": [["Zr", "1a", 0, 0, 0], ["Zr", "1a", 0.0012, 0.4944, 0.5106], ["Zr", "1a", 0.0302, 0.2719, 0.8198], ["Zr", "1a", 0.21, 0.2385, 0.5383], ["Zr", "1a", 0.2387, 0.0142, 0.7858], ["Zr", "1a", 0.2442, 0.5279, 0.2992], ["Zr", "1a", 0.2882, 0.8159, 0.0389], ["Zr", "1a", 0.4627, 0.7696, 0.749], ["Zr", "1a", 0.4892, 0.0564, 0.5672], ["Zr", "1a", 0.5119, 0.5708, 0.0764], ["Zr", "1a", 0.529, 0.2729, 0.3287], ["Zr", "1a", 0.7157, 0.7443, 0.5426], ["Zr", "1a", 0.7391, 0.5291, 0.7797], ["Zr", "1a", 0.7413, 0.0186, 0.2923], ["Zr", "1a", 0.7876, 0.3154, 0.0439], ["Zr", "1a", 0.9616, 0.7697, 0.2564], ["O", "1a", 0.0242, 0.7512, 0.0315], ["O", "1a", 0.2342, 0.5567, 0.0456], ["O", "1a", 0.2908, 0.3005, 0.824], ["O", "1a", 0.4725, 0.4809, 0.2714], ["O", "1a", 0.5227, 0.0641, 0.8366], ["O", "1a", 0.7342, 0.2477, 0.2363], ["O", "1a", 0.7813, 0.2852, 0.7797], ["O", "1a", 0.9894, 0.0372, 0.2551], ["N", "1a", 0.0071, 0.2542, 0.0601], ["N", "1a", 0.0186, 0.5684, 0.2999], ["N", "1a", 0.2052, 0.7559, 0.7557], ["N", "1a", 0.2159, 0.9833, 0.5178], ["N", "1a", 0.2618, 0.49, 0.5256], ["N", "1a", 0.2816, 0.0721, 0.0606], ["N", "1a", 0.4769, 0.3012, 0.5524], ["N", "1a", 0.4851, 0.7976, 0.5154], ["N", "1a", 0.5129, 0.0191, 0.324], ["N", "1a", 0.5205, 0.7866, 0.0185], ["N", "1a", 0.7003, 0.5104, 0.012], ["N", "1a", 0.72, 0.7672, 0.8053], ["N", "1a", 0.7611, 0.7989, 0.3323], ["N", "1a", 0.7878, 0.5335, 0.556], ["N", "1a", 0.974, 0.2637, 0.5613], ["N", "1a", 0.9777, 0.9957, 0.742]], "relaxed_in": "r²SCAN", "starting_structure": "a calculated one from the Materials Project"}, "values": {"r²SCAN_gap_without_the_coupling_eV": 1.96, "r²SCAN_gap_with_the_coupling_eV": 1.96, "valence_top_at": "near k = (0.27, −0.29, 0.42)", "conduction_bottom_at": "Γ", "valence_spin_splitting_meV": 6, "conduction_spin_splitting_meV": 0, "conduction_spin_splitting_coefficient_α_eV_Å": "under 0.05"}, "ground_state": {"method": "r²SCAN", "program": "dft", "energy_above_hull_meV_per_atom": 0, "magnetic_order": "none"}, "notes_on_the_results": {"notes": ["Without the coupling, neither edge is a threefold level that lies clear of the other bands, so no split-off energy is given.", "Spins at the valence edge: the band's two branches lie 6.3 meV apart. The edge is a valley away from the k-points at which time reversal makes them meet, so it has no linear coefficient.", "Spins at the conduction edge: the band's two branches lie within 1 meV of each other. Near Γ they have no splitting that is linear in k, or one with a coefficient under 0.05 eV Å. The fit gives about 0.021, which is too small to be resolved here."]}, "run_times": {"this_property": ["r²SCAN+SOC single point with band energies (40 atoms, 3×3×3 k-mesh, with a search for the band edges over many further k-points): 4.2 min on 16 vCPUs (AMD EPYC)."]}}